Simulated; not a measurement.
{"formula": "AlB12C2", "space_group": "Cm", "property": "refractive index and optical absorption", "method": {"name": "r²SCAN by independent particles, moved to HSE06's gap, without excitons, local fields, phonons or spin–orbit coupling", "program": "dft", "known_error": "We have no test on magnets, and in our tests on 54 other crystals with direct gaps over 1.2 eV, it missed the refractive index measured below the gap by 3% on average."}, "notes": ["In a magnet one shift for all transitions is crude, and those within an ion's own shell, which colour many such crystals, are missing.", "The onsets share the error of HSE06's gap. We have no test on such magnets, and in our tests on 44 magnetic insulators of 3d metals HSE06 missed the measured gap by 0.7 eV on average.", "The remaining notes are on the crystal's structure and ground state.", "r²SCAN can choose the wrong magnetic order, or give one to a crystal that really has none."], "caution": "The crystal's structure or ground state is in some doubt; see the notes after the results.", "values": {"refractive_index_at_long_wavelengths": 3.68, "electronic_permittivity": 13.5, "refractive_index_at_589_nm": 2.46, "refractive_index_at_589_nm_by_polarisation": {"at 16° from a": 2.05, "along b": 2.71, "at 47° from c": 2.76}, "birefringence_at_long_wavelengths": 0.195, "birefringence_at_589_nm": 0.707, "abbe_number": null, "onset_of_direct_absorption_at_1_per_μm_eV": 1.07, "onset_above_band_gap_eV": 0.29, "onset_of_direct_absorption_at_10_per_μm_eV": 1.13, "direct_absorption_at_589_nm_per_μm": 23, "efficiency_of_an_ideal_solar_cell_0.5_μm_thick_by_direct_absorption_percent": 20.4}, "structure": {"cell": {"a": 9.069, "b": 5.619, "c": 5.238, "beta": 120.59}, "sites": [["Al", "2a", 0, 0, 0], ["B", "2a", 0.2217, 0, 0.9607], ["B", "2a", 0.4064, 0, 0.6266], ["B", "2a", 0.4152, 0, 0.9626], ["B", "2a", 0.6026, 0, 0.6141], ["B", "4b", 0.0729, 0.3374, 0.2889], ["B", "4b", 0.2487, 0.1628, 0.3082], ["B", "4b", 0.3444, 0.2561, 0.0981], ["B", "4b", 0.47, 0.2593, 0.4977], ["C", "2a", 0.0351, 0, 0.6713], ["C", "2a", 0.7712, 0, 0.9207]], "relaxed_in": "r²SCAN", "starting_structure": "a guess, made by putting other elements into another crystal's structure, and relaxing or resizing it with learned potentials"}, "ground_state": {"method": "r²SCAN", "program": "dft", "energy_above_hull_meV_per_atom": 0, "magnetic_order": "antiferromagnetic"}, "notes_on_the_results": {"notes": ["Every transition is moved up by 0.44 eV, which makes the least direct gap 1.07 eV, as in HSE06. The band gap in HSE06 is 0.78 eV, and without phonons nothing is absorbed between the two.", "The transition across r²SCAN's least direct gap is weak: its Kane energy 2|p|²/m is 0.10 eV, as a mean over polarisations. The first transition at that point whose mean Kane energy is 1 eV or more lies 2.90 eV higher. But absorption is strong just above that gap, so the transition across the least direct gap doesn't describe the edge.", "The polarisations' onsets lie close together: their spread, from where one reaches 1 per μm to where all do, is 0.02 eV.", "Up to 8 eV, the mean ε₂, smoothed, has peaks of 28 at 1.3 eV and 5.0 at 2.1 eV.", "Light of 589 nm lies above the direct gap, so the index there is the real part of a complex one, which we haven't tested and which can change fast with the wavelength. The mean index doesn't rise from 656 nm to 486, where it is 2.56 and 2.29, so it has no Abbe number.", "Sunlight (AM1.5G) offers 55.7 mA/cm² above the band gap of 0.78 eV, of which a film 500 nm thick on a mirror, with no reflection at its front, absorbs 44.9 by direct transitions. With only the radiative loss of a perfect absorber with that gap, a film's efficiency would be 20.4%.", "The remaining notes are on the crystal's structure and ground state.", "In r²SCAN, a gap as narrow as this crystal's is often half the real one, or less."]}, "run_times": {"this_property": ["HSE06 single point with band energies (30 atoms, 30 k-points, bands at 9 k-points, spin-polarised): 56 s on 16 vCPUs (AMD EPYC).", "r²SCAN single point with independent-particle optics, 2 runs (30 atoms, 192 k-points, spin-polarised): 51 s (1 k-point for the optics, 36 empty bands) and 8.3 min (64 empty bands) on 16 vCPUs (AMD EPYC).", "Together these used 2.7 vCPU-hours."]}}